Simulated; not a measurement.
{"formula": "BaLaON", "space_group": "R3m", "property": "relaxed structure and formation energy", "method": {"name": "r²SCAN", "program": "dft", "known_error": "On compounds other than oxides and halides in our tests, it missed measured formation enthalpies by 0.06 eV per atom and volumes by 1.6% on average. Its competing phases and elements may have used any of our builds. Put on one zero, their energies agreed within 0.13 meV per atom in nine of ten, but about one magnetic run in fifty ended in another state."}, "notes": ["A learned potential took the relaxation's first steps, and DFT finished it. No distortion of lower symmetry was looked for, except any that an order of spins or orbitals brings, so the crystal may be unstable against one.", "The hull is built from a list of measured and predicted phases of these elements, in the same method. Most of those were relaxed by a learned potential and then loosely by DFT, which in a few left the potential's cell as it was.", "Our list of phases has no other structure of this formula, so none was compared.", "The gap in r²SCAN is typically 20 to 30% too narrow, by our tests."], "values": {"formation_energy_eV_per_atom": -2.1, "energy_above_hull_meV_per_atom": 45, "cohesive_energy_eV_per_atom": 5.5, "band_gap_eV": 1.24, "gap_is_direct": true, "least_direct_gap_eV": 1.24, "density_g_per_cm3": 6.37, "volume_Å3_per_atom": 19.95, "magnetic_order": "none", "dimensions_of_bonding": 3, "is_polar": true, "nearest_neighbours_Å": {"La–N": 2.5, "La–O": 2.71, "Ba–O": 2.73}, "neighbours": {"Ba": "3 O at 2.73 Å and 3 N at 2.95 Å [BaO₃N₃ octahedron, angles 81 to 95°]", "La": "3 N at 2.50 Å and 3 O at 2.71 Å [LaN₃O₃ octahedron, angles 85 to 99°]", "O": "3 La at 2.71 Å and 3 Ba at 2.73 Å", "N": "3 La at 2.50 Å and 3 Ba at 2.95 Å"}, "shortest_distances_of_other_pairs_Å": {"Ba–Ba": 3.81, "La–La": 3.81, "Ba–La": 3.84}, "lowest_mixture_of_other_formulas": [{"formula": "BaO", "space_group": "Fm-3m", "share_of_atoms": 0.5, "formation_energy_eV_per_atom": -2.759, "structure_is_from": "the Materials Project"}, {"formula": "LaN", "space_group": "I4mm", "share_of_atoms": 0.5, "formation_energy_eV_per_atom": -1.531, "structure_is_from": "our own calculations"}], "energy_above_that_mixture_meV_per_atom": 45}, "structure": {"cell": {"a": 3.808, "c": 19.06}, "sites": [["Ba", "3a", 0, 0, 0], ["La", "3a", 0, 0, 0.4983], ["O", "3a", 0, 0, 0.2483], ["N", "3a", 0, 0, 0.7696]], "relaxed_in": "r²SCAN", "before_relaxation": {"source": "a calculated one from the Alexandria database", "space_group": "R3m", "cell": {"a": 3.83, "c": 19.166}, "sites": [["Ba", "3a", 0, 0, 0], ["La", "3a", 0, 0, 0.4977], ["O", "3a", 0, 0, 0.2471], ["N", "3a", 0, 0, 0.7697]]}}, "notes_on_the_results": {"notes": ["Through its 3 O and 3 N, Ba shares edges with 6 Ba and 6 La, and corners with 6 La. Through its 3 O and 3 N, La shares edges with 6 Ba and 6 La, and corners with 6 Ba.", "The formation energy is relative to bcc Ba, double hcp La, O₂ molecules and N₂ molecules.", "The LaN in the mixture lies 12 meV per atom below a measured form, which is in space group Fm-3m (COD 1537959).", "No moments survive from a start with parallel spins.", "The band gap is direct, at the zone-boundary point k = (0, 0.5, 1). Here k is in the reciprocal axes of the conventional cell."]}, "run_times": {"relaxation_and_ground_state": ["The learned potential PET-MAD, first guess at the structure, which DFT may not use (4 atoms): 11 s on 4 vCPUs (Intel Xeon).", "r²SCAN single point, 2 runs (4 atoms): 6 s (500 k-points) and 7 s (108 k-points, spin-polarised) on 4 vCPUs (Intel Xeon).", "r²SCAN relaxation (4 atoms, 108 k-points, 8 steps): 10 s on 4 vCPUs (AMD EPYC).", "r²SCAN single point with band energies, 2 runs (4 atoms, 108 k-points): 5 s (bands at 5 k-points) and 8 s (bands at 98 k-points) on 4 vCPUs (Intel Xeon).", "Together these used 3.1 vCPU-minutes."]}}